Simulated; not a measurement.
{"formula": "CoTiO3", "space_group": "R-3", "property": "the electronic and static permittivities, Born charges and optical vibrations at Γ", "method": {"name": "the dielectric response, starting from the crystal as relaxed in r²SCAN+D3", "program": "our DFT code", "run_in": "r²SCAN+D3, with HSE06's ε∞", "as_run": ["Our DFT code calculated the vibrations at Γ and the Born charges in r²SCAN+D3, from the forces and the Berry phases with atoms moved, for the relaxed crystal, in its magnetic order. Perturbation theory here doesn't take that functional with spin, so the electronic permittivity is HSE06's, on the same structure. In our tests HSE06's electronic permittivity was 5% below the measured one in MnO, and 7 to 25% below PBEsol+U's in four oxides."], "by_quantity": ["birefringence: HSE06, on the structure from r²SCAN+D3, of the electrons alone, at long wavelengths; in size", "electronic permittivity: HSE06, on the structure from r²SCAN+D3", "refractive index: HSE06, on the structure from r²SCAN+D3, of the electrons alone, at long wavelengths"], "in_general": "Perturbation theory gives the electronic permittivity and, except in most magnets, the Born charges. Where it can't take the ground state's functional, another stands in. Harmonic vibrations give the ions' part. Against measurements, r²SCAN's electronic permittivity was typically 5% off (HSE06's 2%), at worst 31% high or 66% low, and the top frequency 3%. Across 120 crystals, r²SCAN's static permittivity was typically 4% off below 20, and 21% above. Our DFT code gives the electrons' response and force constants. A repeat uses VASP. Our own scripts take slopes where runs give only forces or Berry phases, impose symmetry and sum rules, find the modes, and apply Gonze and Lee's formulas."}, "notes": ["Our DFT code calculated the vibrations at Γ and the Born charges in r²SCAN+D3, from the forces and the Berry phases with atoms moved, for the relaxed crystal, in its magnetic order. Perturbation theory here doesn't take that functional with spin, so the electronic permittivity is HSE06's, on the same structure. In our tests HSE06's electronic permittivity was 5% below the measured one in MnO, and 7 to 25% below PBEsol+U's in four oxides."], "values": {"electronic_permittivity": "5.27 (in HSE06, on the structure from r²SCAN+D3)", "static_permittivity": 20.2, "refractive_index": "2.296 (in HSE06, on the structure from r²SCAN+D3)", "birefringence": "0.175 (in HSE06, on the structure from r²SCAN+D3)", "lowest_optical_vibration_at_Γ_in_cm⁻¹": "171 (in r²SCAN+D3)", "highest_vibration_at_Γ_without_the_longitudinal_shift_in_cm⁻¹": "685 (in r²SCAN+D3)", "highest_vibration_at_Γ_with_the_longitudinal_shift_in_cm⁻¹": 782}, "structure": {"cell": {"a": 5.039, "c": 13.774}, "sites": [["Co", "6c", 0, 0, 0.1446], ["Ti", "6c", 0, 0, 0.3553], ["O", "18f", 0.019, 0.3695, 0.92]], "relaxed_in": "r²SCAN+D3", "starting_structure": "a measured one from the Crystallography Open Database"}, "notes_on_the_results": {"notes": ["Electronic permittivity ε∞, with the ions held: 5.54 in the plane of a and b and 4.74 along c, with a mean of 5.27. Well below the gap and above the vibrations, the mean gives a refractive index of 2.296, and the birefringence is 0.175, with the lower index for a field along c.", "Born charges in e, as means over directions: Co +2.34 (principal values +2.18, +2.18 and +2.65), Ti +5.27 (principal values +3.86, +5.97 and +5.97), O −2.54 (principal values −3.67, −2.53 and −1.41).", "Static permittivity, with the ions free and the cell held: 22.3 in the plane of a and b and 15.9 along c, with a mean of 20.2. Of the 14.9 that the ions add to the mean, 5.64 comes from the vibration at 304 cm⁻¹ (kinetic energy 75% O and 16% Co), 2.54 from that at 245 cm⁻¹ (51% Co and 46% O) and 2.17 from that at 518 cm⁻¹ (87% O and 12% Ti). The lowest vibration that adds 0.1 or more is at 233 cm⁻¹ (43% Co, 42% Ti and 15% O), and adds 1.26. The polar vibrations' mean frequency, weighted by what each adds and taken over inverse squares, is 314 cm⁻¹.", "Optical vibrations at Γ, without the longitudinal shift, run from 171 to 685 cm⁻¹, and number 27. The lowest one's kinetic energy is 88% Co and 11% Ti, and the highest one's 99% O. With the field that a long polar wave brings, the highest frequency in any direction is 782 cm⁻¹, and that vibration's kinetic energy is 68% O and 30% Ti.", "For comparison, the crystal was relaxed again and calculated wholly in PBEsol, with a U of 3.32 eV on Co, without dispersion forces. Its volume there is 0.7% larger. That gives a mean electronic permittivity of 6.60 and a static one of 22.8, with the lowest vibration at 166 cm⁻¹."]}, "run_times": {"this_calculation": ["Our DFT code, r²SCAN+D3 finite-difference Γ-point phonons with their ground state (20 atoms, 108 k-points, spin-polarised): 19 min on 16 vCPUs (Intel Xeon).", "Our DFT code, r²SCAN+D3 single point with Berry-phase polarisation, 11 runs (20 atoms, 8×8×8 k-mesh, spin-polarised): 3.1 to 16 min each on 16 vCPUs, summing to 1.9 h.", "Our DFT code, HSE06 single point (20 atoms, 49 k-points, spin-polarised): 7.2 min on 16 vCPUs (Intel Xeon).", "Our DFT code, HSE06 DFPT permittivity and Born charges with their ground state (20 atoms, 49 k-points, spin-polarised): 13 min on 32 vCPUs (AMD EPYC).", "Our DFT code, PBEsol+U single point, 4 runs (20 atoms, spin-polarised): from 7 s to 21 s (both of those: 49 k-points) on 4 vCPUs, summing to 56 s.", "Our DFT code, PBEsol+U single point (20 atoms, 242 k-points, spin-polarised): 11 s on 16 vCPUs (AMD EPYC).", "Our DFT code, PBEsol+U search for the lowest filling of the orbitals, 2 runs (20 atoms, 16 k-points, spin-polarised, light settings): 7 to 80 s each on 4 vCPUs (Intel Xeon).", "Our DFT code, PBEsol+U relaxation (20 atoms, 49 k-points, spin-polarised, 4 steps): 15 s on 16 vCPUs (AMD EPYC).", "Our DFT code, PBEsol+U single point with band energies, 2 runs (20 atoms, 242 k-points, spin-polarised): 14 s (bands at 29 k-points) and 16 s (bands at 48 k-points) on 16 vCPUs (Intel Xeon).", "Our DFT code, PBEsol+U DFPT Γ-point phonons, permittivity and Born charges with their ground state (20 atoms, 81 k-points, 200-point k-mesh for the field's response in a reduced basis, spin-polarised): 46 min on 16 vCPUs (Intel Xeon).", "Together these used 56 vCPU-hours."]}}